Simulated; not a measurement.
{"formula": "MnTiN2", "space_group": "I4_1/amd", "property": "magnetic moments under pressure", "method": {"name": "r²SCAN, from cells of slightly less and more volume with the shape and atoms relaxed, at 0 K", "program": "dft", "known_error": "In our tests of r²SCAN on three strongly magnetic metals, the net moment's fall with pressure was within 12% of the measured one in two of them, but three times too small in YFe₂, and in 29 crystals whose d ln m/d ln V was 1 or more, another meta-GGA found no magnetic order in half, and typically differed by a factor of two in the rest."}, "notes": ["The remaining notes are on the crystal's structure and ground state.", "r²SCAN can give a metal moments that are too large, or that the real one lacks, and can choose the wrong order."], "values": {"log_moment_slope_with_log_volume": 0.64, "hydrostatic_bulk_modulus_GPa": 213}, "structure": {"origin_choice": 2, "cell": {"a": 4.181, "c": 8.744}, "sites": [["Mn", "4a", 0, 0.75, 0.125], ["Ti", "4b", 0, 0.25, 0.375], ["N", "8e", 0, 0.25, 0.1315]], "relaxed_in": "r²SCAN", "starting_structure": "a calculated one from the Alexandria database"}, "ground_state": {"method": "r²SCAN", "program": "dft", "energy_above_hull_meV_per_atom": 30, "magnetic_order": "ferromagnetic"}, "notes_on_the_results": {"notes": ["With 2% less and more volume (steps of 0.02 in ln V), and the shape and atoms relaxed, in the same magnetic order, the pressure changes by +4.58 and −3.92 GPa, which is a bulk modulus of 213 GPa. Each 1% of volume changes a by 0.21% and c by 0.57%.", "The integral of the spin density's size, which is 1.07 μB per atom, changes by −1.31% when squeezed and by +1.26% when stretched, so d ln m/d ln V is 0.64. The net moment changes by −0.050 and +0.069 μB per formula unit."]}, "run_times": {"this_property": ["r²SCAN relaxation in a fixed cell, 5 runs (8 atoms, 1,152 k-points, spin-polarised): from 11 s (1 step) to 15 s (3 steps) on 16 vCPUs (AMD EPYC), summing to 64 s."]}}